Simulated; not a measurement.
{"formula": "La2ScIr4Ga3", "space_group": "P-4m2", "property": "orbital make-up of the electronic states", "method": {"name": "r²SCAN, with Löwdin's projections of the states", "program": "our DFT code", "known_error": "In our tests on 61 crystals, our DFT code and VASP agreed within 0.05 eV on a centre and 1 point on a share nine times in ten, but another choice of orbitals often changes a share by 10 to 60% of itself, and typically moves a centre by 0.1 eV, or by 0.3 for an early metal's d and 0.7 for a metal's p."}, "notes": ["Our DFT code projects the states on free atoms' orbitals, made orthogonal by Löwdin's method, and our own script averages over energy, so counts and shares are approximate.", "A shell's centre is the mean energy of the middle 80% of its filled states, over all its element's atoms, and its marks are the means around their 10% and 90% points. Its count includes its share of the bonds, so a formally empty shell has one too.", "Energies are from the Fermi level, and states are counted down to −12 eV, or −17 for La 5d, Sc 3d, Ga 4s and Ga 4p. A shell may have gaps between its marks, so its centre is a mean and needn't be a level. Weight in a distant band can pull a mark far out, and the centre too.", "Densities of states are of both spins, and are converged to about 5%, except beside narrow peaks and in dips. Those at the Fermi level are averaged over about 0.1 eV, so beside a steep edge they take in its tail.", "The rest of the states lies in shells that aren't named, such as most elements' outer s, or in no orbital, as between the atoms. Most metals' empty p shells aren't projected on, so their neighbours' counts and shares take in part of that weight.", "The d shells of La and Sc are wide enough to take in part of the neighbours' states, so their weight in the filled states and at the Fermi level can be too high.", "The f shell of La is empty in the free atom, so its count is mixed in from other states, and its weight in the filled states and at the Fermi level depends much on the projection.", "These states are calculated without spin–orbit coupling, which would split Ir 5d."], "structure": {"cell": {"a": 4.249, "c": 10.818}, "sites": [["La", "2g", 0, 0.5, 0.2698], ["Sc", "1a", 0, 0, 0], ["Ir", "1c", 0.5, 0.5, 0.5], ["Ir", "1d", 0, 0, 0.5], ["Ir", "2g", 0, 0.5, 0.8545], ["Ga", "1b", 0.5, 0.5, 0], ["Ga", "2g", 0, 0.5, 0.619]], "relaxed_in": "r²SCAN", "starting_structure": "a calculated one from the Alexandria database"}, "values": {"filled_shells": {"La 5d": {"electrons_per_atom": 2.0, "centre_eV": -2.85, "lower_mark_eV": -6.6, "upper_mark_eV": -0.4}, "La 4f": {"electrons_per_atom": 0.2, "centre_eV": -2.01, "lower_mark_eV": -4.1, "upper_mark_eV": -0.3}, "Sc 3d": {"electrons_per_atom": 1.8, "centre_eV": -2.51, "lower_mark_eV": -4.8, "upper_mark_eV": -0.3}, "Ir 5d": {"electrons_per_atom": 8.1, "centre_eV": -2.59, "lower_mark_eV": -4.3, "upper_mark_eV": -1.3}, "Ga 4s": {"electrons_per_atom": 1.2, "centre_eV": -7.11, "lower_mark_eV": -8.4, "upper_mark_eV": -2.6}, "Ga 4p": {"electrons_per_atom": 2.2, "centre_eV": -3.18, "lower_mark_eV": -5.4, "upper_mark_eV": -0.6}}, "states_at_the_fermi_level_per_eV_per_atom": 0.55, "mean_states_per_eV_per_atom_in_ranges_from_the_fermi_level": {"−1.5 to 0 eV": 0.56, "−0.3 to 0 eV": 0.51, "0 to 0.3 eV": 0.53, "0 to 1.5 eV": 0.66}, "shares_at_the_fermi_level_percent": {"Ir 5d": 25, "La 5d": 22, "Ga 4p": 20, "Sc 3d": 13, "Ga 4s": 3, "La 4f": 3, "the rest": 15}, "states_at_the_fermi_level_per_eV_per_atom_of_its_element": {"La 5d": 0.61, "La 4f": 0.073, "Sc 3d": 0.73, "Ir 5d": 0.34, "Ga 4s": 0.059, "Ga 4p": 0.37}}, "ground_state": {"method": "r²SCAN", "program": "our DFT code", "energy_above_hull_meV_per_atom": 27, "magnetic_order": "none"}, "notes_on_the_results": {"notes": ["Within 1.5 eV of the Fermi level the density of states, per eV and atom and averaged over about 0.1 eV, is highest (1.04) at +1.00 eV. It stays above half of that from +0.73 to +1.48 eV. Within 1.5 eV of the Fermi level it is lowest (0.32) at −0.60 eV."]}, "run_times": {"this_property": ["Our DFT code, r²SCAN single point with density of states (10 atoms, 324 k-points, 1,536-point k-mesh for the density of states): 35 s on 16 vCPUs (AMD EPYC)."]}}